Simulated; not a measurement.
{"formula": "HfNI", "space_group": "R-3m", "property": "Seebeck coefficient against doping and temperature", "of": {"carriers": "electrons"}, "method": {"name": "Boltzmann equation at a constant relaxation time, on r²SCAN's bands with spin–orbit coupling and without rVV10", "program": "The DFT code and BoltzTraP2 26.3.1", "known_error": "In our tests on 18 doped crystals with gaps under 1 eV in r²SCAN, it missed 76 measured coefficients by 24 μV/K in the median, and nine in ten by under 100. Our checks add no k-points between the lines that a note describes, so a value can occasionally be off by several times what they show, above all where many bands cross near an edge, as in a supercell."}, "notes": ["Each mass is that of one parabolic band with as many electrons and the same conductivity or Seebeck coefficient. Those are of the electrons alone, and count the undoped crystal's own among them.", "While one sign of carrier conducts, the coefficient depends on how the relaxation time changes with energy, and not on its length. The second set of values has scattering in proportion to the density of states, which in doped crystals missed measurements by more, nearly always falling short, and sometimes had the wrong sign.", "The highest power factor is sought among the dopings of 10¹⁷ to 10²¹ per cm³ that give the coefficient the carriers' own sign, and leave the Fermi level within 0.5 eV of the gap.", "Doping only moves the Fermi level in the static crystal's bands, which is crude at 10²¹ per cm³. Phonon drag and polarons are left out, and whether the crystal can be so doped or so heated isn't calculated.", "The remaining notes are on the crystal's structure and ground state.", "A real form can lie above another if it is made at high pressure or temperature. DFT can also misrank two forms, as r²SCAN puts rutile above anatase, and hcp Co above bcc.", "The gap in r²SCAN+rVV10 is typically 20 to 30% too narrow, by our tests.", "With spin–orbit coupling a gap in r²SCAN+rVV10 is usually too narrow, so it needn't be nearer the real one than the gap without."], "caution": "Some of these results are doubtful; see the notes after them.", "structure": {"cell": {"a": 3.688, "c": 31.475}, "sites": [["Hf", "6c", 0, 0, 0.2068], ["N", "6c", 0, 0, 0.1392], ["I", "6c", 0, 0, 0.3901]], "relaxed_in": "r²SCAN+rVV10", "starting_structure": "a calculated one from the Materials Project"}, "values": {"net_doping_per_cm3": [1e+18, 1e+19, 1e+20, 1e+21], "seebeck_coefficient_microvolt_per_K": {"300 K": [-593, -394, -197, -36], "600 K": [-649, -454, -255, -70], "900 K": [-244, -475, -289, -97]}, "seebeck_coefficient_with_scattering_by_density_of_states_microvolt_per_K": {"300 K": [-594, -395, -198, -36], "600 K": [-642, -454, -256, -69], "900 K": [73, -453, -289, -95]}, "seebeck_coefficient_by_axis_microvolt_per_K": {"a": {"300 K": [-593, -395, -197, -36], "600 K": [-650, -454, -256, -70], "900 K": [-254, -476, -290, -97]}, "c": {"300 K": [-580, -381, -182, -16], "600 K": [-619, -429, -230, -36], "900 K": [108, -419, -255, -54]}}, "conductivity_over_relaxation_time_1e18_per_ohm_m_s": {"300 K": [0.03, 0.3, 3.0, 31], "600 K": [0.031, 0.31, 3.1, 31], "900 K": [0.065, 0.31, 3.1, 31]}, "conductivity_over_relaxation_time_by_axis_1e18_per_ohm_m_s": {"a": {"300 K": [0.045, 0.45, 4.5, 46], "600 K": [0.045, 0.45, 4.5, 46], "900 K": [0.094, 0.46, 4.5, 46]}, "c": {"300 K": [0.0018, 0.018, 0.17, 1.1], "600 K": [0.0016, 0.015, 0.15, 1.0], "900 K": [0.0048, 0.014, 0.13, 0.95]}}, "undoped_seebeck_coefficient_microvolt_per_K": {"600 K": 146, "900 K": 76}, "undoped_seebeck_coefficient_with_scattering_by_density_of_states_microvolt_per_K": {"600 K": 544, "900 K": 320}, "undoped_seebeck_coefficient_by_axis_microvolt_per_K": {"a": {"600 K": 130, "900 K": 67}, "c": {"600 K": 527, "900 K": 346}}, "undoped_conductivity_over_relaxation_time_1e18_per_ohm_m_s": {"600 K": 0.0025, "900 K": 0.061}, "undoped_conductivity_over_relaxation_time_by_axis_1e18_per_ohm_m_s": {"a": {"600 K": 0.0036, "900 K": 0.088}, "c": {"600 K": 0.00031, "900 K": 0.0062}}, "undoped_carriers_of_each_sign_per_cm3": {"600 K": 3.1e+16, "900 K": 8.1e+17}, "fermi_level_above_the_conduction_band_bottom_eV": {"300 K": [-0.13, -0.07, 0.0, 0.2], "600 K": [-0.29, -0.17, -0.04, 0.2], "900 K": [-0.43, -0.28, -0.1, 0.19]}, "conductivity_mass_in_electron_masses": {"300 K": [0.93, 0.93, 0.93, 0.91], "600 K": [0.92, 0.92, 0.92, 0.91], "900 K": [0.92, 0.92, 0.92, 0.92]}, "seebeck_mass_in_electron_masses": {"300 K": [2.2, 2.1, 2.0, 1.2], "600 K": [1.7, 1.7, 1.6, 1.2], "900 K": [1.5, 1.5, 1.4, 1.2]}, "highest_power_factor_over_relaxation_time_1e10_W_per_m_K2_s": {"300 K": 12, "600 K": 24, "900 K": 36}, "doping_at_that_power_factor_per_cm3": {"300 K": 1e+20, "600 K": 3e+20, "900 K": 4e+20}, "seebeck_coefficient_at_that_power_factor_microvolt_per_K": {"300 K": -168, "600 K": -167, "900 K": -168}, "gap_of_these_bands_eV": 0.84}, "ground_state": {"method": "r²SCAN+rVV10", "program": "dft", "energy_above_hull_meV_per_atom": 40, "magnetic_order": "none"}, "notes_on_the_results": {"notes": ["The undoped crystal's own electrons and holes change the coefficient by 10 μV/K or more up to 10¹⁹ per cm³ at 900 K, and the second set's often at heavier doping and lower temperature too. Those values hang on the gap, and on giving electrons and holes the same relaxation time. r²SCAN usually makes a gap too narrow. HSE06 gives these bands a gap of 1.32 eV.", "The bands have a gap of 0.84 eV, against a gap of 1.24 eV without spin–orbit coupling.", "Within 0.3 eV of their bottom, the conduction bands have minima at a point near k = (0.32, 0.32, 0) (2 valleys). Here k is in the reciprocal axes of the conventional cell. Valleys with a barrier of under 15 meV between them count as one. Where two bands cross, the interpolation can make the crossing look like a valley.", "The sums count the calculated bands' states within 1.2 eV of the band edges, with BoltzTraP2's limit on the Fermi function's argument (fd._FD_XMAX) set to 60. For the second set, our script finds the mean squared velocity at each energy in bins of 0.005 meV, on up to eight randomly shifted k-meshes.", "BoltzTraP2 interpolated the bands from 255 k-points that symmetry leaves distinct, and misses further points near the edges by about 1 meV. The crystal's lattice planes lie up to 10.5 Å apart, so each k-point near a band edge was put on a line of 12 across the zone, at right angles to those planes. As a check, the sums were repeated with lines of half as many, and with a Fourier series that is smoother from one line to the next, each time with other random shifts. That changes the given tables of Seebeck coefficients and conductivities by 1% or less, with a coefficient's size taken as at least 86 μV/K and at most 500.", "The undoped values hang on the gap, and the coefficient above all on the assumption that electrons and holes have the same relaxation time. At 600 K they hold only for a perfect crystal, since a real one's defects can outnumber so few carriers. At 300 K so few carriers cross the gap that they aren't given.", "The values without an axis are for grains of all orientations side by side. It can conduct under 5% as well along c as it does at best, so the coefficient there is of little use, and a few carriers of the other sign can set it.", "The remaining notes are on the crystal's structure and ground state.", "The crystal lies 40 meV per atom above another structure of this formula, one built by analogy with a form of ZrNI, in space group Pmmn."]}, "run_times": {"this_property": ["r²SCAN single point, 2 runs (6 atoms): 10 s (100 k-points) and 11 s (432 k-points) on 4 vCPUs (AMD EPYC).", "r²SCAN single point with band energies, 3 runs (6 atoms, 100 k-points): from 6 s (bands at 19 k-points) to 10 s (bands at 61 k-points) on 4 vCPUs (AMD EPYC), summing to 24 s.", "r²SCAN+SOC single point with band energies, 2 runs (6 atoms, 100 k-points): 11 s (bands at 98 k-points) and 12 s (bands at 49 k-points) on 16 vCPUs.", "r²SCAN+SOC single point with band energies (6 atoms, 100 k-points, bands at 23 k-points): 14 s on 4 vCPUs (AMD EPYC).", "r²SCAN+SOC single point with band energies (6 atoms, 100 k-points, bands at 131 k-points): 51 s on 4 vCPUs (Intel Xeon).", "BoltzTraP2, band interpolation and Boltzmann transport, 3 runs (6 atoms, 5 bands): from 13 s (255 irreducible k-points) to 15 s (176 irreducible k-points) on 4 vCPUs (AMD EPYC), summing to 41 s.", "BoltzTraP2, band interpolation and search for valleys (6 atoms, 5 bands, 130 irreducible k-points): 3 s on 4 vCPUs (Intel Xeon).", "Together these used 16 vCPU-minutes."]}}